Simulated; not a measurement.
{"formula": "Sr2MnUS5", "space_group": "Cmc2_1", "property": "orbital make-up of the electronic states", "method": {"name": "r²SCAN, with Löwdin's projections of the states", "program": "our DFT code", "known_error": "In our tests on 61 crystals, our DFT code and VASP agreed within 0.05 eV on a centre and 1 point on a share nine times in ten, but another choice of orbitals often changes a share by 10 to 60% of itself, and typically moves a centre by 0.1 eV, or by 0.3 for an early metal's d and 0.7 for a metal's p."}, "notes": ["Our DFT code projects the states on free atoms' orbitals, made orthogonal by Löwdin's method, and our own script averages over energy, so counts and shares are approximate.", "A shell's centre is the mean energy of the middle 80% of its filled states, over all its element's atoms, and its marks are the means around their 10% and 90% points. Its count includes its share of the bonds, so a formally empty shell has one too.", "Energies are from the valence-band top, and states are counted down to −12 eV, or −17 for U 6d and S 3p. A shell may have gaps between its marks, so its centre is a mean and needn't be a level. Weight in a distant band can pull a mark far out, and the centre too.", "In reality the 5f states of U are much changed by spin–orbit coupling and by correlation, which are left out, so their figures are only a rough guide.", "The shares of the highest filled and the lowest empty state are means over any states that are degenerate with them. Those within 0.3 eV can differ, since a flatter band nearby can outweigh that state.", "The rest of the states lies in shells that aren't named, such as most elements' outer s, or in no orbital, as between the atoms. Most metals' empty p shells aren't projected on, so their neighbours' counts and shares take in part of that weight.", "The empty d shell of Sr is projected on for the shares, and not for the counts.", "The d shells of Sr and U are wide enough to take in part of the neighbours' states, so their weight in the filled states can be too high.", "The remaining notes are on the crystal's structure and ground state.", "A partly filled 5f shell has several states in r²SCAN, and a calculation can end in one that is up to 0.1 eV per atom above the lowest, with another gap and another ranking of the magnetic orders.", "The ground state's moments on uranium are the spins alone, without the orbital moments that spin–orbit coupling brings. The real moments on uranium, and their order, may be quite different, or they may vanish.", "r²SCAN puts the filled 5f levels of uranium too high and the empty ones too low, so the real gap may be much wider than r²SCAN's.", "With spin–orbit coupling a gap in r²SCAN is usually too narrow, so it needn't be nearer the real one than the gap without.", "r²SCAN can choose the wrong magnetic order, or give one to a crystal that really has none."], "caution": "The crystal's structure or ground state is in some doubt; see the notes after the results.", "structure": {"cell": {"a": 4.094, "b": 17.14, "c": 12.549}, "sites": [["Sr", "4a", 0, 0.1038, 0], ["Sr", "4a", 0, 0.1248, 0.3642], ["Mn", "4a", 0, 0.4497, 0.2398], ["U", "4a", 0, 0.2084, 0.6608], ["S", "4a", 0, 0.0521, 0.64], ["S", "4a", 0, 0.2859, 0.0156], ["S", "4a", 0, 0.3099, 0.3055], ["S", "4a", 0, 0.362, 0.6781], ["S", "4a", 0, 0.4962, 0.9096]], "relaxed_in": "r²SCAN", "starting_structure": "a calculated one from the Alexandria database"}, "values": {"filled_shells": {"Mn 3d": {"electrons_per_atom": 5.3, "centre_eV": -2.98, "lower_mark_eV": -4.4, "upper_mark_eV": -1.1}, "U 6d": {"electrons_per_atom": 2.4, "centre_eV": null, "lower_mark_eV": null, "upper_mark_eV": -2.3}, "U 5f": {"electrons_per_atom": 2.9, "centre_eV": -0.84, "lower_mark_eV": -2.8, "upper_mark_eV": -0.1}, "S 3p": {"electrons_per_atom": 4.9, "centre_eV": -2.92, "lower_mark_eV": -4.4, "upper_mark_eV": -1.6}}, "shares_within_0.3_eV_of_the_valence_band_top_percent": {"U 5f": 85, "S 3p": 8, "U 6d": 2, "Mn 3d": 1, "Sr 4d": 1, "the rest": 1}, "shares_within_0.3_eV_of_the_conduction_band_bottom_percent": {"U 5f": 80, "S 3p": 10, "Mn 3d": 4, "Sr 4d": 2, "U 6d": 1, "the rest": 3}, "shares_of_the_highest_filled_state_percent": {"U 5f": 84, "S 3p": 12, "Mn 3d": 2, "Sr 4d": 1, "the rest": 1}, "shares_of_the_lowest_empty_state_percent": {"U 5f": 73, "S 3p": 14, "Mn 3d": 4, "Sr 4d": 4, "the rest": 5}}, "ground_state": {"method": "r²SCAN", "program": "our DFT code", "energy_above_hull_meV_per_atom": 25, "magnetic_order": "antiferromagnetic"}, "notes_on_the_results": {"notes": ["Part of U 6d lies far down, among the s bands, which pull its lower mark down to −12.9 eV, and can pull its centre too, which comes out at −5.07 eV, so neither is given as a value.", "The remaining notes are on the crystal's structure and ground state.", "In its magnetic order, a distortion shifts atoms by up to 0.03 Å, which is averaged out in the structure that is given.", "The ground state's band edges weren't searched for again with spin–orbit coupling, so its gap with that may be too wide."]}, "run_times": {"this_property": ["Our DFT code, r²SCAN single point with density of states, 2 runs (36 atoms, 48 k-points, 245-point k-mesh for the density of states, spin-polarised): 13 to 24 min each on 16 vCPUs.", "Of these, the runs added for the analysis of the shells (methods run: r²SCAN) used 6.4 vCPU-hours.", "Of these, the runs added for the analysis of the band edges (methods run: r²SCAN) used 3.4 vCPU-hours.", "A calculation may also rest on runs that weren't added for it."]}}